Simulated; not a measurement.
{"formula": "CuCoCrO4", "space_group": "P4_122", "property": "magnetic ground state among collinear orders", "method": {"name": "r²SCAN+U (U = 2.3 eV on Co and 1 eV on Cr)", "program": "dft", "known_error": "On oxides and halides with a U in our tests, it told rightly whether a magnet has a net moment or is an antiferromagnet in 158 of 184, missed measured ordered moments by 0.3 μB on average, and gave an order to 10 of 11 that really have none. Its competing phases and elements may have used any of our builds. Put on one zero, their energies agreed within 0.13 meV per atom in nine of ten, but about one magnetic run in fifty ended in another state."}, "notes": ["The moments are spins alone, and a site's is that within a sphere whose radius is about 0.4 of its atom's shortest bond.", "A label such as O1 counts that element's sites, in the structure's order.", "r²SCAN binds monovalent Cu in oxides too weakly against divalent Cu and the metal, by about 0.1 eV for each Cu atom in our test against measurement. So it makes Cu₂O unstable against CuO and Cu, though the real one is stable."], "caution": "Some of these results are doubtful; see the notes after them.", "values": {"magnetic_order": "ferrimagnetic", "kind_of_order_is_decided_in_this_method": false, "net_moment_μB_per_formula_unit": 2.0, "magnetisation_T": 0.34, "site_moments_μB": {"Cu": -0.6, "Co": 0.04, "Cr": 2.37, "O1": -0.08, "O2": -0.06}, "list_of_orders_from_another_structure_or_filling": [{"order": "spins opposed in all of the Cr–Cr pairs at 2.87 Å and all at 4.81 Å", "energy_meV_per_magnetic_atom": -66}, {"order": "spins opposed in all of the Cr–Cr pairs at 2.87 Å and none at 4.81 Å", "energy_meV_per_magnetic_atom": -66}, {"order": "spins opposed in half of the Cr–Cr pairs at 2.87 Å and all at 4.81 Å", "energy_meV_per_magnetic_atom": -66}, {"order": "spins opposed in half of the Cr–Cr pairs at 2.87 Å and none at 4.81 Å", "energy_meV_per_magnetic_atom": -65}, {"order": "parallel spins", "energy_meV_per_magnetic_atom": 0}]}, "structure": {"cell": {"a": 5.944, "c": 7.651}, "sites": [["Cu", "4c", 0.2475, 0.2475, 0.375], ["Co", "4a", 0, 0.2453, 0], ["Cr", "4b", 0.5, 0.2431, 0], ["O", "8d", 0.034, 0.2432, 0.751], ["O", "8d", 0.2447, 0.4589, 0.0054]], "relaxed_in": "r²SCAN+U (U = 2.3 eV on Co and 1 eV on Cr)", "starting_structure": "a calculated one from the Open Quantum Materials Database"}, "ground_state": {"method": "r²SCAN+U", "program": "dft", "energy_above_hull_meV_per_atom": 39}, "notes_on_the_results": {"notes": ["By their coarse meshes of k-points, the list's energies can be several meV off.", "The runs in the list of orders had another structure, spin state or filling of the orbitals than the ground state, so their energies don't measure the coupling of its spins.", "One compound that might be among its lowest competing phases, Cu₅Co₁₉O₃₂ (structure by analogy, space group R3m, with 56 atoms in its primitive cell), went uncalculated, so the energy above the hull may be too low.", "The magnetic order is undecided, since the states that were compared may fill their orbitals differently. The values are for the one that ends lowest. Spins are parallel out to 2.89 Å, and opposed in all of the Cr–Cu pairs at 3.24 Å and in all at 3.42 Å.", "This is the lowest state found from 41 collinear starts. The list's distances and energies, per Cu or Cr atom, are from rougher runs with fewer k-points, on one structure close to the final one. With the two compared states relaxed and with the full k-points, the best other state whose large spins aren't parallel (spins opposed in all of the pairs at 2.87 Å and none at 4.81 Å) lies 14.3 meV per Cu or Cr atom higher. The list leaves out further states, from −60 up.", "Parallel spins gain 22 meV per Cu or Cr atom in another structure, to which an opposed order led, and the comparison allows for that.", "The list has an opposed order 66 meV per Cu or Cr atom below parallel spins, and no final run has, so they probably reached different fillings of the orbitals. So the order is in doubt, and the final runs' difference needn't be a coupling of the spins.", "The electrons with a U may settle in several states, and this is the lowest that a search found in this cell. A run that starts from free atoms' orbitals, with high parallel spins, ends instead in a metal. That lies 54 meV per atom above the lowest state that a search of the orbitals finds, with both on a starting guess that a learned potential had relaxed and DFT hadn't.", "The crystal has moments on Cu, which has no U, and in our tests on such compounds so narrow a gap in r²SCAN+U was typically a seventh of HSE06's."]}}